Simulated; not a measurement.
{"formula": "TlMnIO6", "space_group": "P312", "property": "magnetic ordering temperature, exchange couplings and magnons", "method": {"name": "r²SCAN fit to collinear orders' energies, with a classical Monte Carlo", "program": "The DFT code and UppASD 6.0.2", "known_error": "On insulators in our tests, it came within a quarter of the measured ordering temperature for 8 of 17, and was mostly too high."}, "notes": ["These values belong to the calculated collinear order, which may well not be the real one, and another order would have others.", "The couplings are from the energies of collinear orders, with the relaxed crystal held. 16 runs were made, in cells of up to 36 atoms. The k-meshes have 18 to 48 points.", "The model leaves out anisotropy, which can hold a collinear order against a small gain.", "The Curie–Weiss temperature is much rougher than an ordering temperature, and can have the wrong sign where couplings compete.", "A coupling's neighbours are the number of such pairs that an atom of its first site has, on average.", "With the same couplings, quantum spins S would have mean-field and Curie–Weiss temperatures (S + 1)/S times as large as these classical ones.", "For Cr, Mn, Fe and Ni, r²SCAN's couplings are about 1.2 to 2.2 times too strong (judging by Alaei et al., arXiv:2504.15764). Classical spins order too low, which partly hides that in the temperature.", "The values leave out spin–orbit coupling.", "The remaining notes are on the crystal's structure and ground state.", "r²SCAN can choose the wrong magnetic order, or give one to a crystal that really has none."], "caution": "Some of these results are doubtful; see the notes after them.", "values": {"neel_temperature_K": null, "mean_field_temperature_K": null, "curie_weiss_temperature_K": -31, "model_keeps_the_order": false, "magnon_bandwidth_meV": null, "mean_spins_with_what_they_induce_μB": {"Mn": 3.0}, "chief_couplings": [{"pair": "Mn–Mn", "distance_Å": 5.04, "neighbours": 6, "spins": "67% opposed", "J_meV": -1.32}, {"pair": "Mn–Mn", "distance_Å": 6.31, "neighbours": 2, "spins": "opposed", "J_meV": -0.07}, {"pair": "Mn–Mn", "distance_Å": 8.07, "neighbours": 6, "spins": "33% opposed", "J_meV": 0.02}, {"pair": "Mn–Mn", "distance_Å": 8.07, "neighbours": 6, "spins": "33% opposed", "J_meV": -0.01}, {"pair": "Mn–Mn", "distance_Å": 8.72, "neighbours": 6, "spins": "67% opposed", "J_meV": -0.02}]}, "structure": {"cell": {"a": 5.035, "c": 6.309}, "sites": [["Tl", "1a", 0, 0, 0], ["Mn", "1d", "1/3", "2/3", 0.5], ["I", "1f", "2/3", "1/3", 0.5], ["O", "6l", 0.3805, 0.0014, 0.6681]], "relaxed_in": "r²SCAN", "starting_structure": "a calculated one, made by putting other elements into a structure from the Materials Project or the Crystallography Open Database and relaxing it with the learned potential PET-OMat"}, "ground_state": {"method": "r²SCAN", "program": "dft", "energy_above_hull_meV_per_atom": 25, "magnetic_order": "antiferromagnetic"}, "notes_on_the_results": {"notes": ["They are fitted to E = −Σ J e·e over pairs of unit vectors, so a positive J favours parallel spins. There are 5 couplings, out to 8.7 Å, which take in those of longer bonds. The fit misses the energies by 0.02 meV per spin, where those energies span 5.5 meV per spin.", "All of one atom's couplings add up to: Mn +2.83 meV. In such a sum each counts as positive where it favours this order. In the model, parallel spins lie 5.5 meV per spin above this order, with the structure held.", "Cooled in UppASD, the model ends in a spiral or canted state, 0.60 meV per spin below this order. That gain is 29.9% of the cooled state's energy. In that state the Mn–Mn pairs at 5.04 Å that are parallel in this order have a mean cosine of −0.50, and the Mn–Mn pairs at 5.04 Å that are opposed in this order have a mean cosine of −0.50.", "In a classical Monte Carlo (UppASD) the cooled state orders at 6.5 K, against 16 K in mean field. Since that state isn't the collinear order that was calculated, neither of its temperatures is given as a value.", "The remaining notes are on the crystal's structure and ground state.", "Without a U, the gap in r²SCAN of a compound with moments on an open d shell can be several times too narrow."]}, "run_times": {"this_property": ["r²SCAN single point, 6 runs (18 atoms, spin-polarised): from 17 s (48 k-points) to 25 s (36 k-points) on 4 vCPUs (AMD EPYC), summing to 2.2 min.", "r²SCAN single point, 10 runs (36 atoms, spin-polarised): from 12 s (18 k-points) to 47 s (20 k-points) on 16 vCPUs (Intel Xeon), summing to 3.7 min.", "UppASD, classical Heisenberg Monte Carlo temperature scan with the model's ground state (2 spins and 26 couplings per cell, supercells of some thousands of spins): 72 s on 16 vCPUs (AMD EPYC).", "Together these used 87 vCPU-minutes."]}}